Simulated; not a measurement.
{"series": "Cu in place of Ru at the grain boundaries of RuAl (CsCl type)", "what_changes": "the boundary", "about": "These values are gathered from the members' own records, and the series may have further members that aren't given here. A pair of members is compared in the methods that have both. The methods disagree on it if two put it in opposite orders, each by more than any stated margin, and it's otherwise too close to tell if one is within that margin. Signs are counted likewise. A percentage is null where the mean size is within the margin. Agreement between methods doesn't show that they're right.", "quantities": [{"quantity": "segregation energy, in eV: the guest's lowest form at the boundary less its lowest in the bulk, so negative where it's bound", "methods_and_checks": ["r²SCAN relaxations, from a learned potential's search, with the other methods as single points on those structures, scaled to their own lattices. They're at 0 K, with one guest in a small periodic cell. A guest is kept to its named sort of site, in the bulk too, though it may prefer another. In our tests on 6 cases in conducting compounds, twice the area moved the lowest segregation energy by 0.03 eV on average (3% of the mean size, and at most 0.05 eV), and the change in the work of separation by 0.02 eV on average (2% of the mean size, and at most 0.03 eV). Harder searches on other potentials found a form over 0.05 eV lower, in the bulk or at the boundary, in 1 of 20 random cases, and on the faces in 1 of 20. The wider cells were of NiAl, RuAl and TiN, the searches were in those, ZrN and TaN, and neither had a silicide or an antisite. Too few measurements could be compared to pass or fail our segregation energies in conducting compounds. Against the only one, a loosely measured free energy in NiAl, r²SCAN bound the guest too strongly, by 438% of the measured size."], "members": [{"member": "Σ3 (112)[1-10] symmetric tilt boundary", "note": "In r²SCAN, at the boundary, the cell without the guest is magnetic, which may be an artefact.", "r²SCAN": -0.11, "PBEsol": -0.15, "RPBE": -0.13}, {"member": "Σ5 (210)[001] symmetric tilt boundary", "r²SCAN": 0.05, "PBEsol": -0.01, "RPBE": 0.0}, {"member": "Σ5 (310)[001] symmetric tilt boundary", "r²SCAN": 0.04, "PBEsol": 0.0, "RPBE": -0.05}, {"member": "Σ7 (321)[-111] symmetric tilt boundary", "r²SCAN": -0.57, "PBEsol": -0.62, "RPBE": -0.49}, {"member": "Σ3 (111)[1-10] symmetric tilt boundary", "r²SCAN": 0.17, "PBEsol": 0.03, "RPBE": 0.11}, {"member": "Σ9 (221)[1-10] symmetric tilt boundary", "r²SCAN": -0.18, "PBEsol": -0.17, "RPBE": -0.18}], "agreement": {"margin": 0.05, "all methods": {"on_each_member's_sign": {"agree": 3, "disagree": 0, "too_close_to_tell": 3}, "on_each_pair's_order": {"agree": 11, "disagree": 0, "too_close_to_tell": 4}}, "PBEsol against r²SCAN": {"on_each_member's_sign": {"agree": 3, "disagree": 0, "too_close_to_tell": 3}, "on_each_pair's_order": {"agree": 11, "disagree": 0, "too_close_to_tell": 4}, "mean_difference": -0.0533, "mean_absolute_difference_as_percent_of_the_mean_size": 30.4, "mean_absolute_difference_in_changes_between_members_as_percent_of_their_mean_size": 18.1}, "RPBE against r²SCAN": {"on_each_member's_sign": {"agree": 4, "disagree": 0, "too_close_to_tell": 2}, "on_each_pair's_order": {"agree": 13, "disagree": 0, "too_close_to_tell": 2}, "mean_difference": -0.0233, "mean_absolute_difference_as_percent_of_the_mean_size": 26.8, "mean_absolute_difference_in_changes_between_members_as_percent_of_their_mean_size": 23.3}}}, {"quantity": "change in the ideal work of separation, in eV for each guest, when the boundary is parted into two free faces, with the guest in its lowest form on or just under either face", "methods_and_checks": ["r²SCAN relaxations, from a learned potential's search, with the other methods as single points on those structures, scaled to their own lattices. They're at 0 K, with one guest in a small periodic cell. A guest is kept to its named sort of site, in the bulk too, though it may prefer another. In our tests on 6 cases in conducting compounds, twice the area moved the lowest segregation energy by 0.03 eV on average (3% of the mean size, and at most 0.05 eV), and the change in the work of separation by 0.02 eV on average (2% of the mean size, and at most 0.03 eV). Harder searches on other potentials found a form over 0.05 eV lower, in the bulk or at the boundary, in 1 of 20 random cases, and on the faces in 1 of 20. The wider cells were of NiAl, RuAl and TiN, the searches were in those, ZrN and TaN, and neither had a silicide or an antisite. Too few measurements could be compared to pass or fail our changes to cohesion in conducting compounds. r²SCAN had the right sign for 0 of 2 guests that mechanical tests find to strengthen NiAl's boundaries, or for 2 of 2 with the guest left where the cut finds it. No other compound was checked."], "members": [{"member": "Σ3 (112)[1-10] symmetric tilt boundary", "note": "In r²SCAN, at the boundary, the cell without the guest is magnetic, which may be an artefact. In r²SCAN, on the faces, the cell without the guest is magnetic, which may be an artefact.", "r²SCAN": -0.85, "PBEsol": -0.98, "RPBE": -0.86}, {"member": "Σ5 (210)[001] symmetric tilt boundary", "note": "In r²SCAN, on the faces, the cell without the guest is magnetic, which may be an artefact.", "r²SCAN": -0.55, "PBEsol": -0.6, "RPBE": -0.49}, {"member": "Σ5 (310)[001] symmetric tilt boundary", "note": "In r²SCAN, PBEsol and RPBE, on the faces, the cell without the guest is magnetic, and the guest can change its moments.", "r²SCAN": -0.7, "PBEsol": -0.71, "RPBE": -0.66}, {"member": "Σ7 (321)[-111] symmetric tilt boundary", "note": "In r²SCAN, on the faces, the cell without the guest is magnetic, which may be an artefact.", "r²SCAN": -0.23, "PBEsol": -0.35, "RPBE": -0.37}, {"member": "Σ3 (111)[1-10] symmetric tilt boundary", "note": "In r²SCAN, PBEsol and RPBE, on the faces, the cell without the guest is magnetic, and the guest can change its moments. So its faces are metastable, and the value of a guest that disturbs them is unsure by up to about 0.8 eV. ", "r²SCAN": -1.4, "PBEsol": -1.65, "RPBE": -1.48}, {"member": "Σ9 (221)[1-10] symmetric tilt boundary", "note": "In r²SCAN, PBEsol and RPBE, on the faces, the cell without the guest is magnetic, and the guest can change its moments. So its faces are metastable, and the value of a guest that disturbs them is unsure by up to about 0.4 eV.", "r²SCAN": -0.96, "PBEsol": -1.42, "RPBE": -1.18}], "agreement": {"margin": 0.05, "all methods": {"on_each_member's_sign": {"agree": 6, "disagree": 0}, "on_each_pair's_order": {"agree": 15, "disagree": 0}}, "PBEsol against r²SCAN": {"on_each_member's_sign": {"agree": 6, "disagree": 0}, "on_each_pair's_order": {"agree": 15, "disagree": 0}, "mean_difference": -0.17, "mean_absolute_difference_as_percent_of_the_mean_size": 21.7, "mean_absolute_difference_in_changes_between_members_as_percent_of_their_mean_size": 39.6}, "RPBE against r²SCAN": {"on_each_member's_sign": {"agree": 6, "disagree": 0}, "on_each_pair's_order": {"agree": 15, "disagree": 0}, "mean_difference": -0.0583, "mean_absolute_difference_as_percent_of_the_mean_size": 11.7, "mean_absolute_difference_in_changes_between_members_as_percent_of_their_mean_size": 27.8}}}]}